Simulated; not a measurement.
{"title": "Selective deposition: binding and first reactions of imidazole on bare Mo(110)", "notation": "A star marks what is bound to the surface.", "series": [{"series": "Selective deposition: imidazole on each surface", "what_changes": "the surface"}, {"series": "Selective deposition: each inhibitor on bare Mo(110)", "what_changes": "the inhibitor"}], "method": {"slab": "The slab was cut from the bulk crystal, with 4 atomic layers. The lowest 2 are held at the bulk's places. For this record DFT relaxed all but the 32 held atoms of the slab's 64 (Mo₆₄), in a periodic cell of 10.89 by 10.89 Å at 109° (1.12 nm²) that is 25 Å high.", "dft": "Plane-wave PAW DFT, with a cutoff of 510 eV (around which the plane waves fade out), a 3×3 mesh of k-points centred on Γ, Gaussian smearing of 0.2 eV and a dipole correction. Each gas is one molecule in a box, at the same cutoff. Structures were converged on r²SCAN+rVV10's own forces, to 0.03 eV/Å unless a doubt says otherwise, by our optimiser, in which a learned potential only chooses the next point. Each energy is then a single point with a search for lower electronic states, magnetic ones included. The values in optB88-vdW, rev-vdW-DF2 and RPBE are such single points on r²SCAN+rVV10's structures, and not those methods' own minima or saddles. RPBE has no dispersion term, so can put a state that dispersion binds, as it does a large adsorbed molecule, far too high.", "search_for_poses": "Poses of the whole molecule were proposed by the learned potential PET-MAD-S 1.6.0 and another learned potential, from 240 starts and by brief heating. DFT relaxed 6 of the lowest. The bound state is the lowest that stayed whole, of those and of the reactions' own starts, and a lower one may exist.", "search_for_reactions": "The sorts of reaction were chosen by rule, from the molecule's groups and the face's sites. Each was searched with the potential PET-MAD (PET-MAD-S 1.6, learned from r²SCAN without spin), with D3(BJ) added, from many docked starts at a few sites of each kind and from the lowest poses, by climbing from half-made bonds and by driving them. DFT followed the likeliest paths of the likeliest sorts, going by their tops and by how firmly their products are held. A product is its own path's, and a lower one may lie at another site. A saddle has a negative curvature in DFT, and was followed down on both sides. No barrier was searched for between the gas, the bound state and a path's own start. A lower path, or another reaction altogether, may exist.", "warnings": "The optimiser's points go through the program's interface for dynamics, which can warn of a trajectory's energy whenever the search jumps to an unrelated structure. A real change of electronic state at a given structure shows against its single point, and is then listed as a doubt.", "states": "All of these are r²SCAN+rVV10's, unless a key names another method. An atom's number is its place in the cell, and a bonded neighbour is any atom within about 1.3 times the sum of the covalent radii, which at a saddle can be a mere contact. Energies count from the surface before the step, with any arriving gas far away. An imaginary wavenumber is from DFT's curvature along a direction that the optimiser's model gave, so its size is a lower limit. Where a molecule has no bound empty level, its LUMO is a state of its box. A d band's centre is taken from 10 eV below the Fermi level to 5 eV above. The dipole is the whole cell's, and is positive where its positive end is on top. Positions are those of the molecule and the atoms that hold it, with the vacuum along +z."}, "known_errors": ["This method's transition states missed our check against measurements: r²SCAN+rVV10 put 18 of 19, mostly of small molecules on silicon and metals, lower against the gas than experiments do, and was off by 0.38 eV on average (76% of their mean size, or 3.7 decades in a rate at 250 °C), and rev-vdW-DF2 by 0.30 eV (59%). A second check judged r²SCAN+rVV10's mean errors by pass marks that we fixed beforehand. Its measurements are mostly of small molecules, and its desorptions mostly of weakly bound ones, near 200 K. The 55 free-energy barriers to desorption from metals were 22% off, mostly too high, which passes, but is no better than guessing one value for all (rev-vdW-DF2 was 30% off, mostly too low, and misses). Without Au and Ag r²SCAN+rVV10's error is 32%, which would miss. The 31 on bare oxides and graphite were 18% off, which passes (rev-vdW-DF2 was 29% off, and misses). The 20 prefactors of desorption were 1.5 decades off, mostly too high, which only just passes, but is no better than guessing one value for all. The 16 free-energy barriers to a first reaction on metals were 26% off, mostly too low, which misses (rev-vdW-DF2 was 26% off, mostly too low, and misses). The 14 free-energy barriers to a layer's decomposition on metals were 51% off, mostly too high, which misses, and is no better than guessing one value for all (rev-vdW-DF2 was 50% off, and misses). The worst was four times too high, in a perfect layer that left its fragments no free site, and 3 more layers gave no value. The 10 chances that a precursor reacts at a collision were 4.2 decades off, too high in 8, which misses, and is no better than guessing one value for all (rev-vdW-DF2 was 4.0 decades off, too high in 8, and misses). About half of those references are our estimates from the dose that saturates a face, whereas the calculation is for its best site. The 12 chances that H₂ or CH₄ reacts at a collision with a metal were 1.6 decades off, too high in 12, which passes (rev-vdW-DF2 was 1.0 decades off, too high in 10, and passes). The 43 full layers' densities were 27% off, which misses. On metals the outcome was right for 42 of 43 molecules that react on heating, and 18 of 27 that leave whole, which misses. Another 5 of its slowest cases hadn't ended. No rate was checked for a precursor of Mo, Ru or Hf, on a native oxide, or for any precursor on a layer.", "In r²SCAN+rVV10, 39 bound states moved by 0.02 eV on average (1% of the binding), and by 0.2 eV at most. The tops of 34 fastest reactions moved by 0.11 eV (11% of the barrier): four were lower by 0.1 to 0.5 eV, and three were higher, the worst by 0.8 and 1.2 eV. Once a slower reaction's top fell by 0.5 eV, which made it the fastest. Both searches share their potentials and their rules for sites, so they can miss the same path.", "Outside the rates, energies are electronic ones, extrapolated to no smearing, with no zero-point, thermal or entropy terms and no spin–orbit coupling. They hold for this slab and coverage, and the slab's size wasn't varied for this case.", "The face is one ideal slab, without steps, defects or impurities other than any that its description names, and it carries one such molecule in each cell.", "These are calculated steps on ideal slabs, and no forecast of whether or where a film grows, even where the methods agree. A rule that we built on such steps called 22 of 50 published cases of selective deposition rightly (44%), where always saying “no selectivity” gets 25."], "binding": {"value": {"quantity": "adsorption energy, which is negative where it binds. With its sign turned it's the barrier to desorption, if none lies in the way of adsorption", "eV": {"r²SCAN+rVV10": -2.56, "optB88-vdW": -2.16, "rev-vdW-DF2": -2.28, "RPBE": -0.92}, "agreement": "The slab's 3 methods with dispersion agree on the sign, and span 0.40 eV, or 16% of r²SCAN+rVV10's value. RPBE, without dispersion, has the same sign as r²SCAN+rVV10."}, "relaxed_poses_above_the_lowest_in_r²SCAN+rVV10_eV": "0.00, 0.00, 0.15, 0.15, 0.15, 0.26. These are the relaxations' own energies, before any search for a lower magnetic state.", "held_by": "2 bonds between its N and the face's Mo and 6 bonds between its C and the face's Mo", "shortest_distances_Å": {"its N to the face's Mo": 2.09, "its C to the face's Mo": 2.27}, "its_most_stretched_bond": "N–C, by 9%", "states": {"the surface alone": {"bonded_neighbours_Å": {"Mo58": "10 Mo at 2.65 to 3.15", "Mo63": "10 Mo at 2.65 to 3.15"}, "bader_charges_e": {"Mo58": -0.07, "Mo63": -0.07}, "work_function_eV": 4.74, "d_band_centres_from_the_fermi_level_eV": {"Mo58": -0.34, "Mo63": -0.34}, "dipole_e_Å": 0.08}, "the free molecule": {"bonded_neighbours_Å": {"N67": "H72 1.01, C68 1.36, C66 1.37", "N69": "C68 1.31, C65 1.37"}, "bader_charges_e": {"N67": -1.3, "N69": -1.19}, "homo_lumo_gap_eV": {"r²SCAN+rVV10": 5.57}}, "the bound molecule": {"bonded_neighbours_Å": {"Mo58": "N67 2.17, C68 2.61, 10 Mo at 2.70 to 3.22", "Mo63": "N69 2.09, C68 2.42, C65 2.51, 10 Mo at 2.74 to 3.22", "N67": "H72 1.02, C66 1.47, C68 1.48, Mo58 2.17", "N69": "C65 1.38, C68 1.42, Mo63 2.09"}, "bader_charges_e": {"Mo58": 0.28, "Mo63": 0.38, "N67": -1.12, "N69": -1.1, "sum over the atoms from the gas": -1.0}, "work_function_eV": 3.92, "dipole_e_Å": 0.57}}, "vibrations": {"method": "r²SCAN+rVV10, harmonic, with imaginary wavenumbers written as negative", "moving_atoms": "C3H4N2", "zero_point_energy_less_the_reactants_eV": -0.05, "wavenumbers_per_cm": [3466, 3188, 3161, 2918, 1357, 1308, 1280, 1197, 1170, 1039, 1025, 967, 926, 910, 851, 829, 795, 773, 739, 548, 490, 405, 346, 246, 182, 144, 119]}, "positions_Å": "Mo58 0.88 -2.61 12.66; Mo59 -0.03 0.03 12.69; Mo62 3.67 -2.59 12.59; Mo63 2.74 0.03 12.71; C65 1.42 0.28 14.82; C66 0.40 -0.74 14.78; N67 1.12 -2.02 14.74; C68 2.52 -1.64 14.45; N69 2.69 -0.27 14.77; H70 1.29 1.27 15.24; H71 -0.47 -0.72 15.43; H72 1.00 -2.62 15.55; H73 3.26 -2.31 14.91"}, "reactions": [{"sort": "scission of one of its C–H bonds", "equation": "imidazole → C₃H₃N₂* + H*, by C–H scission", "reacting_bonds": {"where_the_path's_search_began": "at a C bonded to one H and two N, over one Mo atom", "bonds_to_break": ["C68–H73"], "pairs_that_the_search_drew_together": ["H73–Mo52", "C68–Mo52"]}, "outcome": "No barrier was found along this path. DFT followed it downhill to the reacted state. It starts 0.40 eV below the reactants apart, with the gas's nearest atom 3.4 Å from one of the surface's. The product has a lower form, which a learned potential found and DFT relaxed, and the way to it wasn't calculated. The reaction energy is that form's.", "values": [{"quantity": "reaction energy with all the products on the surface, from the reactants apart", "eV": {"r²SCAN+rVV10": -3.24, "optB88-vdW": -2.82, "rev-vdW-DF2": -2.91, "RPBE": -1.72}, "agreement": "The slab's 3 methods with dispersion agree on the sign, and span 0.42 eV, or 13% of r²SCAN+rVV10's value. RPBE, without dispersion, has the same sign as r²SCAN+rVV10."}], "states": [{"state": "the path's start", "is": "no minimum, but the point from which DFT's free relaxation began, as the potential's search placed it", "energy_eV": -0.4, "lengths_Å": {"C68–H73": 1.08, "H73–Mo52": 3.4, "C68–Mo52": 4.13}}, {"state": "the path's end", "is": "a minimum", "energy_eV": -2.94, "lengths_Å": {"C68–H73": 2.73, "H73–Mo52": 1.92, "C68–Mo52": 2.15}, "bonded_neighbours_Å": {"Mo52": "H73 1.92, C68 2.15, 10 Mo at 2.71 to 3.15", "C68": "N67 1.37, N69 1.38, Mo52 2.15, Mo49 2.41", "H73": "Mo52 1.92, Mo51 2.00, Mo56 2.05"}, "bader_charges_e": {"Mo52": 0.4, "C68": 0.55, "H73": -0.48, "sum over the atoms from the gas": -1.11}, "work_function_eV": 3.73, "dipole_e_Å": 0.69, "other_bonds_since_the_reactants": "Mo49–C68, Mo49–N69, Mo51–H73, Mo53–N69 and Mo56–H73 formed"}, {"state": "the settled product", "bonded_neighbours_Å": {"Mo52": "H73 2.00, C68 2.41, N69 2.42, 10 Mo at 2.68 to 3.23", "C68": "N67 1.38, N69 1.42, Mo56 2.20, Mo53 2.40, Mo52 2.41", "H73": "Mo51 1.94, Mo52 2.00, Mo63 2.03"}, "bader_charges_e": {"Mo52": 0.33, "C68": 0.34, "H73": -0.49}, "work_function_eV": 3.64, "dipole_e_Å": 0.75}], "positions_Å": {"the settled product": "Mo49 3.63 5.13 12.66; Mo51 5.48 -0.04 12.60; Mo52 4.50 2.53 12.63; Mo53 6.38 5.16 12.59; Mo56 7.25 2.58 12.65; Mo63 2.70 0.01 12.60; C65 4.52 4.50 15.61; C66 5.42 3.86 16.40; N67 6.32 3.24 15.58; C68 6.03 3.46 14.25; N69 4.86 4.27 14.28; H70 3.67 5.10 15.87; H71 5.49 3.81 17.47; H72 7.11 2.69 15.87; H73 4.16 0.88 13.70"}}, {"sort": "scission of its N–H bond", "equation": "imidazole → N₂C₃H₃* + H*, by N–H scission", "reacting_bonds": {"where_the_path's_search_began": "over one Mo atom", "bonds_to_break": ["N67–H72"], "pairs_that_the_search_drew_together": ["H72–Mo58", "N67–Mo58"]}, "outcome": "One saddle was found on the path. The product has a lower form, which a learned potential found and DFT relaxed, and the way to it wasn't calculated. The reaction energy is that form's.", "values": [{"quantity": "barrier, from the bound molecule to the highest saddle", "eV": {"r²SCAN+rVV10": 0.92, "optB88-vdW": 0.95, "rev-vdW-DF2": 0.89, "RPBE": 0.9}, "agreement": "The slab's 3 methods with dispersion span 0.06 eV, or 7% of r²SCAN+rVV10's value."}, {"quantity": "energy of the highest saddle, from the reactants apart", "eV": {"r²SCAN+rVV10": -1.64, "optB88-vdW": -1.21, "rev-vdW-DF2": -1.4, "RPBE": -0.02}, "agreement": "The slab's 3 methods with dispersion agree on the sign, and span 0.43 eV, or 26% of r²SCAN+rVV10's value."}, {"quantity": "reaction energy with all the products on the surface, from the reactants apart", "eV": {"r²SCAN+rVV10": -3.1, "optB88-vdW": -2.62, "rev-vdW-DF2": -2.74, "RPBE": -1.38}, "agreement": "The slab's 3 methods with dispersion agree on the sign, and span 0.48 eV, or 15% of r²SCAN+rVV10's value. RPBE, without dispersion, has the same sign as r²SCAN+rVV10."}], "states": [{"state": "the saddle", "is": "a saddle", "energy_eV": -1.64, "lengths_Å": {"N67–H72": 1.38, "H72–Mo58": 1.88, "N67–Mo58": 2.21}, "imaginary_wavenumber_per_cm": 1437, "bonded_neighbours_Å": {"Mo58": "H72 1.88, N67 2.21, C66 2.53, C68 2.55, 10 Mo at 2.71 to 3.17", "N67": "C66 1.41, C68 1.43, Mo58 2.21", "H72": "Mo58 1.88"}, "bader_charges_e": {"Mo58": 0.29, "N67": -1.07, "H72": 0.05, "sum over the atoms from the gas": -1.12}, "work_function_eV": 4.35, "dipole_e_Å": 0.3, "other_bonds_since_the_reactants": "Mo58–C66, Mo58–C68, Mo59–C65, Mo59–C66, Mo62–C68, Mo63–C65, Mo63–C68 and Mo63–N69 formed"}, {"state": "the settled product", "bonded_neighbours_Å": {"Mo58": "N67 2.10, C68 2.53, C66 2.59, 10 Mo at 2.74 to 3.19", "N67": "C66 1.40, C68 1.40, Mo58 2.10", "H72": "Mo53 1.93, Mo56 2.02, Mo57 2.04"}, "bader_charges_e": {"Mo58": 0.38, "N67": -1.1, "H72": -0.49}, "work_function_eV": 4.43, "dipole_e_Å": 0.25}]}], "rates": {"about": "Rates are by transition-state theory, from each named method's energies on r²SCAN+rVV10's structures, with a value for each temperature. The spread is the range of the methods' logarithms. rev-vdW-DF2 and optB88-vdW are close kin, so their agreement shows little. Gases are ideal, with their translation, rigid rotation, symmetry number and spin. Calculated vibrations are r²SCAN+rVV10's harmonic ones, of the whole molecule and of the surface's light atoms that it engages. A small imaginary one counts as real, and any under 50 cm⁻¹ is raised to that. Estimated vibrations come from a rule of ours, which turns a gas's rigid motions into soft vibrations and is fitted to calculated ones, so their prefactors are only typical ones. On 919 calculated states, most of them outside that fit, it misses the free energy's thermal part by 12% on average (about 13-fold in a rate at 280 °C), and by far more with bulky ligands, so it's shifted to match a like calculated state where there is one. Every site is taken to cover 0.2 nm², to match the calculated one, to ignore its neighbours and to trap each molecule that strikes it while it's empty. Desorption follows from that by detailed balance. “At once” marks a constant over kT/h, about 10¹³ s⁻¹, where this theory fails and no spread is given. A reaction's rate is how fast an unreacted site is converted for good, if that were its only reaction. A product can fall back until its by-product leaves, or until a further step uses it up, which is assumed to take a second. Only the time that a site spends unreacted is counted, so a rate can exceed that step's. A reaction with no barrier, whose product lies below the bound molecule, is taken straight from the gas, with no wait as that molecule, so its rate is an upper limit. An H atom that splits off an arriving molecule on a metal is assumed not to return. The rate includes the wait for a molecule, so it can't exceed the collisions, and methods that all reach that limit may still differ on the barrier. Tunnelling, other conformers and a weakly bound molecule's free gliding are left out, so the spread isn't the whole error. These are single steps on an ideal face, and not rates of growth.", "celsius": [150, 250, 350, 450], "gas_pressure_Pa": 10, "log10_collisions_with_a_site_per_second": [4.5, 4.4, 4.4, 4.4], "the_whole_molecule": {"vibrations": "calculated", "entropy_of_adsorption_J_per_mol_K_at_250_C_and_1_bar": -199, "desorption": {"log10_prefactor_per_second_at_250_C": 18.6, "arrhenius_activation_energy_eV_at_250_C": {"r²SCAN+rVV10": 2.55, "rev-vdW-DF2": 2.27, "optB88-vdW": 2.15}, "log10_rate_constant_per_second": {"r²SCAN+rVV10": [-11.8, -6.0, -2.1, 0.7], "rev-vdW-DF2": [-8.5, -3.3, 0.2, 2.7], "optB88-vdW": [-7.1, -2.1, 1.2, 3.5], "spread": [4.7, 3.9, 3.3, 2.8]}}, "log10_share_of_sites_taken_if_it_did_not_react": {"r²SCAN+rVV10": [0.0, 0.0, 0.0, 0.0], "rev-vdW-DF2": [0.0, 0.0, 0.0, 0.0], "optB88-vdW": [0.0, 0.0, 0.0, -0.1], "spread": [0.0, 0.0, 0.0, 0.1]}}, "reactions": [{"equation": "imidazole → C₃H₃N₂* + H*, by C–H scission", "note": "No barrier was found on the path to its product, so its rate is an upper limit.", "vibrations": "calculated", "log10_chance_that_a_colliding_molecule_reacts_before_it_leaves": {"r²SCAN+rVV10": [0.0, 0.0, 0.0, 0.0], "rev-vdW-DF2": [0.0, 0.0, 0.0, 0.0], "optB88-vdW": [0.0, 0.0, 0.0, 0.0], "spread": [0.0, 0.0, 0.0, 0.0]}, "log10_rate_per_site_per_second_if_it_were_the_only_reaction": {"r²SCAN+rVV10": [4.5, 4.4, 4.4, 4.4], "rev-vdW-DF2": [4.5, 4.4, 4.4, 4.4], "optB88-vdW": [4.5, 4.4, 4.4, 4.4], "spread": [0.0, 0.0, 0.0, 0.0]}}, {"equation": "imidazole → N₂C₃H₃* + H*, by N–H scission", "vibrations": "calculated and estimated", "over_its_transition_state_from_the_bound_molecule": {"log10_prefactor_per_second_at_250_C": 14.2, "log10_rate_constant_per_second": {"r²SCAN+rVV10": [3.5, 5.6, 6.9, 8.0], "rev-vdW-DF2": [3.9, 5.9, 7.2, 8.2], "optB88-vdW": [3.2, 5.3, 6.7, 7.7], "spread": [0.7, 0.6, 0.5, 0.5]}}, "log10_rate_per_site_per_second_if_it_were_the_only_reaction": {"r²SCAN+rVV10": [3.5, 4.4, 4.4, 4.4], "rev-vdW-DF2": [3.8, 4.4, 4.4, 4.4], "optB88-vdW": [3.1, 4.4, 4.4, 4.4], "spread": [0.7, 0.0, 0.0, 0.0]}}]}, "run_times": ["placing of the adsorbate's starts, by geometry alone: 3 s on 4 vCPUs (AMD EPYC).", "relaxations with a learned potential, and not DFT, 2 runs (73 atoms): 1 to 24 s each on one shared H100.", "anneals by molecular dynamics, and relaxations with a learned potential, and not DFT, 3 runs (73 atoms): 26 to 66 s each on one shared H100.", "search for poses with the learned potential PET-MAD-S 1.6.0 and D3 (73 atoms): 823 s on 16 vCPUs (AMD EPYC).", "r²SCAN+rVV10 relaxation, with the learned potential PET-MAD choosing the steps, 9 runs (64 to 73 atoms): 94 to 671 s each on 16 vCPUs (AMD EPYC, Intel Xeon).", "r²SCAN+rVV10 single point, with a search for lower electronic states, 9 runs (64 to 73 atoms): 466 to 631 s each on 16 vCPUs (AMD EPYC).", "r²SCAN+rVV10 relaxation of a molecule in the DFT code, with the learned potential PET-MAD choosing the steps (9 atoms): 21 s on 8 vCPUs (AMD EPYC).", "r²SCAN+rVV10 single point of a molecule in the DFT code, with a search for lower electronic states (9 atoms): 21 s on 8 vCPUs (AMD EPYC).", "search for the step's paths with the learned potential PET-MAD and D3(BJ), 2 runs (73 atoms): 1,242 to 1,583 s each on 16 vCPUs (AMD EPYC).", "r²SCAN+rVV10 search for saddles and their ends in the DFT code, with the learned potential PET-MAD choosing the steps, 2 runs (73 atoms): 1,856 to 2,637 s each on 32 vCPUs (AMD EPYC, Intel Xeon).", "rev-vdW-DF2 single point, with a search for lower electronic states, 5 runs (64 to 73 atoms): 251 to 820 s each on 16 vCPUs (AMD EPYC, Intel Xeon).", "optB88-vdW single point, with a search for lower electronic states, 5 runs (64 to 73 atoms): 246 to 555 s each on 16 vCPUs (AMD EPYC, Intel Xeon).", "RPBE single point, with a search for lower electronic states, 5 runs (64 to 73 atoms): 247 to 342 s each on 16 vCPUs (AMD EPYC).", "rev-vdW-DF2 single point of a molecule in the DFT code, with a search for lower electronic states (9 atoms): 45 s on 8 vCPUs (Intel Xeon).", "optB88-vdW single point of a molecule in the DFT code, with a search for lower electronic states (9 atoms): 45 s on 8 vCPUs (Intel Xeon).", "RPBE single point of a molecule in the DFT code, with a search for lower electronic states (9 atoms): 24 s on 8 vCPUs (Intel Xeon).", "rev-vdW-DF2 single points on 3 structures in the DFT code, with a search for lower electronic states (73 atoms): 987 s on 16 vCPUs (AMD EPYC).", "optB88-vdW single points on 3 structures in the DFT code, with a search for lower electronic states (73 atoms): 993 s on 16 vCPUs (AMD EPYC).", "RPBE single points on 3 structures in the DFT code, with a search for lower electronic states (73 atoms): 1,670 s on 16 vCPUs (Intel Xeon).", "r²SCAN+rVV10 force constants by finite differences in the DFT code, 2 runs (73 atoms): 2,790 to 5,753 s each on 16 vCPUs (AMD EPYC, Intel Xeon).", "r²SCAN+rVV10 force constants by finite differences in the DFT code (9 atoms): 268 s on 8 vCPUs (AMD EPYC)."]}